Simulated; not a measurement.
{"formula": "MgBeSe2", "space_group": "I-42d", "property": "piezoelectric response", "method": {"name": "r²SCAN, from the Berry phases and stresses of strained cells, the Born charges and the vibrations at Γ, at 0 K", "program": "dft", "known_error": "In our tests of r²SCAN on three crystals like wurtzite, d₃₃ was 2 to 20% from the measured one, and a soft crystal's coefficients, or those whose electrons' and atoms' parts largely cancel, can be much further off."}, "notes": ["The coefficients are the independent ones of one domain, in Voigt's notation, with x along a and y in the plane of a and b. e is for a held strain, and d for a free crystal.", "The remaining notes are on the crystal's structure and ground state.", "The gap in r²SCAN is typically 20 to 30% too narrow, by our tests."], "caution": "Some of these results are doubtful; see the notes after them.", "values": {"largest_longitudinal_e_C_per_m2": 0.09, "largest_longitudinal_d_pC_per_N": 1.2, "largest_shear_d_pC_per_N": 4.7, "size_of_hydrostatic_d_pC_per_N": 0.0, "largest_longitudinal_g_mV_m_per_N": 18.5, "largest_thickness_coupling_k2_percent": 0.1, "largest_shear_thickness_coupling_k2_percent": 0.4, "largest_clamped_film_e31f_C_per_m2": 0.17, "largest_harvesting_figure_GPa": 0.4, "e_C_per_m2": {"e14": 0.04, "e36": 0.17}, "d_pC_per_N": {"d14": 0.9, "d36": 4.7}, "elastic_constants_GPa": {"C11": 96.8, "C12": 48.0, "C13": 50.4, "C33": 76.7, "C44": 42.3, "C66": 36.2}}, "structure": {"cell": {"a": 5.644, "c": 10.715}, "sites": [["Mg", "4a", 0, 0, 0], ["Be", "4b", 0, 0, 0.5], ["Se", "8d", 0.2962, 0.25, 0.125]], "relaxed_in": "r²SCAN", "starting_structure": "a calculated one from the Alexandria database"}, "ground_state": {"method": "r²SCAN", "program": "dft", "energy_above_hull_meV_per_atom": 44, "magnetic_order": "none"}, "notes_on_the_results": {"notes": ["The longitudinal e is largest in size along (x, y, z) = (0.58, 0.58, 0.58), at +0.09 C/m². Of that, −0.59 comes from the electrons with the atoms held, and +0.68 from the atoms' shifts.", "A plate's most nearly longitudinal thickness vibration has a coupling k² of up to 0.1%, with the plate's normal along (x, y, z) = (0.56, 0.56, 0.61). Along it, the static permittivity with the cell held is 7.6, and the stiffness against stretching is 116 GPa. A shear thickness vibration's k² is up to 0.4%, with the normal along (x, y, z) = (0.72, 0.00, 0.69). Its motion is along (x, y, z) = (0.00, 1.00, 0.00), with an e of 0.10 C/m² in size and a stiffness at zero field of 39.1 GPa. The static permittivity along that normal is 7.6.", "In a film that its substrate holds in the plane, the transverse coefficient e₃₁,f, which is the charge on its faces for a stretch in the plane, is up to 0.17 C/m² in size, with the film's normal along c. With that normal, e₃₁,f is −0.17 C/m² for a stretch along (x, y, z) = (0.71, −0.71, 0.00), against +0.17 for one across that. Of the −0.17, +0.51 comes from the electrons with the atoms held, and −0.68 from the atoms' shifts. The harvesting figure e₃₁,f²/ε is up to 0.4 GPa, with the normal along c, where the film's relative permittivity is 7.7.", "In size, the largest longitudinal d is 1.2 pC/N, along (x, y, z) = (0.58, 0.58, 0.58). The largest voltage coefficient g of a plate with electrodes on its faces, which is d over the free crystal's permittivity, both along its normal, is 18.5 mV m/N, along (x, y, z) = (0.58, 0.58, 0.57). The largest shear coefficient of any cut is 4.7 pC/N in size, with the field along c, and the shear in the plane normal to the field. The crystal isn't polar, so an equal pressure on all sides gives no polarisation.", "The electrons' and the atoms' parts largely cancel, so e and the figures that follow from it are rough."]}, "run_times": {"this_property": ["r²SCAN DFPT Γ-point phonons, permittivity and Born charges with their ground state (8 atoms, 75 k-points, further k-points of its own for the field's response): 20 s on 16 vCPUs (AMD EPYC).", "r²SCAN single point with Berry-phase polarisation, 5 runs (8 atoms, 5×5×5 k-mesh): 17 to 31 s each on 4 vCPUs (AMD EPYC), summing to 2.1 min.", "Together these used 14 vCPU-minutes."]}}